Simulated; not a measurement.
{"formula": "Nb4ZnC2S", "space_group": "P-6m2", "property": "optical response and colour of a metal", "method": {"name": "r²SCAN", "program": "dft", "known_error": "In our tests on 21 metals, its reflectance near 633 nm missed the measured one by 4 percentage points in the median, but by 19 to 28 in copper, TiN and AuAl₂, and in an earlier test by 38 in VN."}, "notes": ["The spectrum is that of independent particles, without local fields or spin–orbit coupling. The free electrons' damping isn't calculated, but taken as 0.1 eV. The transitions between bands are smeared by 0.1 eV, and their lifetimes, which would smooth peaks and dips, are left out.", "A reflectance is a flat surface's at normal incidence, and the colour is that of its mirror reflection in daylight. They and ε are means over polarisations. The film is free-standing and has that mean ε, and the sunlight is AM1.5G. The sphere is far smaller than the wavelength, and a value for a range is a mean over photon energy.", "The lowest plasmon is taken as the first energy at which ε₁ rises through zero with an ε₂ under 2, or under 5 if that zero is sharp. The strongest peak of energy loss can lie far higher. Over 8 eV ε₁ often grazes zero, so the plasmon can be many eV wide, and another zero could have counted. Its energy hasn't been tested against measurement."], "values": {"unscreened_plasma_energy_of_free_electrons_eV": 4.0, "least_unscreened_plasma_energy_over_polarisations_eV": 3.63, "polarisation_of_plasmon_and_onset": "across c", "lowest_plasmon_eV": 21.35, "interband_onset_eV": null, "reflectance_percent": {"450 nm": 51, "550 nm": 48, "633 nm": 55, "650 nm": 58}, "permittivity_at_633_nm": {"ε1": -3.7, "ε2": 16}, "interband_ε2": {"0.5 eV": 48, "0.75 eV": 42, "1 eV": 43, "1.25 eV": 37, "1.5 eV": 34, "2 eV": 15, "3 eV": 14, "5 eV": 10}, "plasmonic_quality_−ε1/ε2_at_633_nm": 0.24, "colour_CIELAB": {"L*": 75, "a*": 5, "b*": -1, "C*": 5}, "sunlight_absorbed_by_an_opaque_piece_percent": 41, "daylight_through_a_10_nm_film_percent": 28, "width_of_hyperbolic_range_eV": 0.0, "absorption_of_a_small_sphere_in_water_um2_per_um3": {"400 to 700 nm": 15, "700 to 1350 nm": 4.2}, "mean_interband_ε2_from_800_to_2500_nm": 39}, "structure": {"cell": {"a": 3.23, "c": 12.505}, "sites": [["Nb", "2g", 0, 0, 0.3581], ["Nb", "2h", "1/3", "2/3", 0.1729], ["Zn", "1a", 0, 0, 0], ["C", "2i", "2/3", "1/3", 0.2611], ["S", "1d", "1/3", "2/3", 0.5]], "relaxed_in": "r²SCAN", "starting_structure": "a calculated one from the Open Quantum Materials Database"}, "ground_state": {"method": "r²SCAN", "program": "dft", "energy_above_hull_meV_per_atom": 52, "magnetic_order": "none"}, "notes_on_the_results": {"notes": ["The free electrons' plasma energy is 4.00 eV (4.2 across c and 3.6 along c). The plasmon is given for light polarised across c, where the crystal conducts best. That polarisation's ε₁ first rises through zero at 0.69 eV, but with an ε₂ of 39 that is too damped to count as a plasmon. The lowest zero that is sharp, or has little loss, is the plasmon at 21.35 eV.", "Up to 8 eV, the mean ε₂ of the transitions between bands has a local peak of 11 at 7.0 eV. For light polarised across c, the ε₂ of the transitions between bands is already over 1 at 0.3 eV, the lowest energy that is looked at, so no onset is given. A clear window, in which it stays under 1 just above the plasmon, is looked for only where the plasmon lies under 5 eV.", "At 633 nm, depending on the polarisation, it reflects 56% across c and 52% along c, a contrast of 4 points.", "Between 0.5 and 5 eV, a small sphere of it in water absorbs with its most prominent peak at 3.92 eV, where its cross-section for each volume is 40 μm² per μm³ and ε is 0.21 + 7.7i for the polarisation that absorbs most. The sphere's plasmon needs ε₁ near −3.5 and a small ε₂.", "From 2.76 eV to 3.51 eV, ε₁ is negative for one polarisation and positive for another, and that is the widest of several such stretches. But to count as hyperbolic it has to be larger in size than ε₂ in both, and no such range is 0.05 eV wide. Within that stretch it comes nearest at 3.38 eV, where ε is −1.4 + 13i across c and 1.6 + 15i along c."]}, "run_times": {"this_property": ["r²SCAN single point with independent-particle optics (8 atoms, 784 k-points, 97 bands, k·p interpolation between the k-points): 79 s on 4 vCPUs (AMD EPYC)."]}}